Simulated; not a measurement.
{"formula": "WN2", "space_group": "Fd-3m", "property": "electric field gradients and quadrupole couplings", "method": {"name": "r²SCAN", "program": "dft", "known_error": "In our tests on 74 crystals, 83 quadrupole couplings of various elements lay typically 10% from the measured ones, and within 25% four times in five, though small ones can be far off."}, "notes": ["The gradients are for atoms at rest. Vzz is the tensor's principal value of largest size. A coupling is the size of eQVzz/h, for the isotope's tabulated quadrupole moment Q (Stone, IAEA, INDC(NDS)-0833, 2021).", "Spin–orbit coupling is left out, which can move the gradients at and beside W. In our tests it moved some heavy elements' by next to nothing, and Bi's in Bi₂Se₃ by over half."], "caution": "The crystal's structure or ground state is in some doubt; see the notes after the results.", "values": {"sites": {"W": {"Vzz_1e21_V_per_m2": 0.0}, "N": {"Vzz_1e21_V_per_m2": -0.76, "asymmetry": 0.0, "Vzz_axis": "along ⟨111⟩ (towards a neighbouring W)", "isotope": "14N", "quadrupole_coupling_size_MHz": 0.374, "highest_NQR_line_MHz": 0.28}}}, "structure": {"origin_choice": 2, "cell": {"a": 8.504}, "sites": [["W", "8a", 0.125, 0.125, 0.125], ["N", "16c", 0, 0, 0]], "relaxed_in": "r²SCAN", "starting_structure": "a calculated one from the Materials Project"}, "ground_state": {"method": "r²SCAN", "program": "dft", "energy_above_hull_meV_per_atom": 166, "magnetic_order": "none"}, "notes_on_the_results": {"notes": ["Among the atoms of N, Vzz lies along 4 different directions.", "By Löwdin's projections, N's p orbital along the axis of Vzz holds 1.34 electrons, and the two across it 1.41 each on average. These counts move charge from anions to cations, so they compare only between sites with like neighbours, and to about 0.03 electron. In our tests an imbalance of under 0.2 electron followed the gradient poorly.", "The remaining notes are on the crystal's structure and ground state.", "The crystal's relaxation began in space group Pna2_1 with 12 atoms in the primitive cell, and ended within 0.03 Å of the higher symmetry of space group Fd-3m.", "Another structure of this formula, one from the Materials Project in space group P6_3/mmc, lies 59 meV per atom below the crystal.", "At its size, the gap in r²SCAN is typically 20 to 40% too narrow, by our tests, and can be under half the real one."]}, "run_times": {"this_property": ["r²SCAN single point with electric field gradients (6 atoms, 6×6×6 k-mesh): 4 s on 4 vCPUs (AMD EPYC).", "r²SCAN single point (6 atoms, 6×6×6 k-mesh): 4 s on 4 vCPUs (AMD EPYC).", "Together these used 32 vCPU-seconds."]}}